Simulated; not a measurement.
{"formula": "Hf2TiN2", "space_group": "Pnma", "property": "orbital make-up of the electronic states", "method": {"name": "r²SCAN, with Löwdin's projections of the states", "program": "our DFT code", "known_error": "In our tests on 61 crystals, our DFT code and VASP agreed within 0.05 eV on a centre and 1 point on a share nine times in ten, but another choice of orbitals often changes a share by 10 to 60% of itself, and typically moves a centre by 0.1 eV, or by 0.3 for an early metal's d and 0.7 for a metal's p."}, "notes": ["Our DFT code projects the states on free atoms' orbitals, made orthogonal by Löwdin's method, and our own script averages over energy, so counts and shares are approximate.", "A shell's centre is the mean energy of the middle 80% of its filled states, over all its element's atoms, and its marks are the means around their 10% and 90% points. Its count includes its share of the bonds, so a formally empty shell has one too.", "What a shell has below the lowest energy that is counted, as in the 2s bands of N, O and F, is left out, so its count can be short.", "Energies are from the Fermi level, and states are counted down to −12 eV. A shell may have gaps between its marks, so its centre is a mean and needn't be a level. Weight in a distant band can pull a mark far out, and the centre too.", "Densities of states are of both spins, and are converged to about 5%, except beside narrow peaks and in dips. Those at the Fermi level are averaged over about 0.1 eV, so beside a steep edge they take in its tail.", "The rest of the states lies in shells that aren't named, such as most elements' outer s, or in no orbital, as between the atoms. Most metals' empty p shells aren't projected on, so their neighbours' counts and shares take in part of that weight.", "These states are calculated without spin–orbit coupling, which would split Hf 5d."], "structure": {"cell": {"a": 6.133, "b": 4.629, "c": 9.153}, "sites": [["Hf", "4c", 0.0685, 0.25, 0.2267], ["Hf", "4c", 0.1584, 0.25, 0.568], ["Ti", "4c", 0.1726, 0.25, 0.8938], ["N", "4c", 0.3602, 0.25, 0.0777], ["N", "4c", 0.4149, 0.25, 0.744]], "relaxed_in": "r²SCAN", "starting_structure": "a calculated one from the Alexandria database"}, "values": {"filled_shells": {"Hf 5d": {"electrons_per_atom": 2.6, "centre_eV": -3.22, "lower_mark_eV": -6.6, "upper_mark_eV": -0.6}, "Ti 3d": {"electrons_per_atom": 2.7, "centre_eV": -2.47, "lower_mark_eV": -6.1, "upper_mark_eV": -0.4}, "N 2p": {"electrons_per_atom": 4.1, "centre_eV": -5.46, "lower_mark_eV": -7.0, "upper_mark_eV": -3.9}}, "states_at_the_fermi_level_per_eV_per_atom": 0.35, "mean_states_per_eV_per_atom_in_ranges_from_the_fermi_level": {"−1.5 to 0 eV": 0.45, "−0.3 to 0 eV": 0.38, "0 to 0.3 eV": 0.29, "0 to 1.5 eV": 0.46}, "shares_at_the_fermi_level_percent": {"Hf 5d": 47, "Ti 3d": 39, "N 2p": 8, "the rest": 6}, "states_at_the_fermi_level_per_eV_per_atom_of_its_element": {"Hf 5d": 0.4, "Ti 3d": 0.68, "N 2p": 0.073}}, "ground_state": {"method": "r²SCAN", "program": "our DFT code", "energy_above_hull_meV_per_atom": 27, "magnetic_order": "none"}, "notes_on_the_results": {"notes": ["Within 1.5 eV of the Fermi level the density of states, per eV and atom and averaged over about 0.1 eV, is highest (0.85) at −1.35 eV. It stays above half of that from −1.78 to −1.07 eV, which reaches beyond those 1.5 eV. Within 1.5 eV of the Fermi level it is lowest (0.28) at −0.85 eV."]}, "run_times": {"this_property": ["Our DFT code, r²SCAN single point with density of states (20 atoms, 192 k-points, 1,078-point k-mesh for the density of states): 72 s on 16 vCPUs (AMD EPYC)."]}}